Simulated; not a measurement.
{"formula": "CoSnO3", "space_group": "R3c", "property": "Bader charges", "method": {"name": "r²SCAN+U (U = 2.3 eV on Co), with Bader's analysis of the density", "program": "our DFT code", "known_error": "In our tests on over 100 crystals, our DFT code's and VASP's mean charges of an element differed by 0.01 e in the median, and by about 0.3 e at most, in perchlorates, where our DFT code's match a calculation with all the electrons."}, "notes": ["A Bader charge is not an oxidation state: in a salt it's usually smaller, and in an alloy it also counts how the atoms share the space.", "Our own script averages the atoms' charges, and gives any maximum of the density on a bond between two like atoms of a non-metal or metalloid to those atoms.", "The values leave out spin–orbit coupling.", "The remaining notes are on the crystal's structure and ground state.", "In our tests on oxides, the gap in r²SCAN with a U missed measured ones by 0.5 eV on average, and was about as often too wide as too narrow.", "r²SCAN+U can choose the wrong magnetic order, or give one to a crystal that really has none."], "values": {"mean_charges_e": {"Co": 1.39, "Sn": 2.57, "O": -1.32}, "mean_basin_volumes_Å3": {"Co": 9.6, "Sn": 10.0, "O": 12.3}}, "structure": {"cell": {"a": 5.285, "c": 13.996}, "sites": [["Co", "6a", 0, 0, 0], ["Sn", "6a", 0, 0, 0.2128], ["O", "18b", 0.0382, 0.3601, 0.2796]], "relaxed_in": "r²SCAN+U (U = 2.3 eV on Co)", "starting_structure": "a calculated one from the Alexandria database"}, "ground_state": {"method": "r²SCAN+U", "program": "our DFT code", "energy_above_hull_meV_per_atom": 11, "magnetic_order": "antiferromagnetic"}, "run_times": {"this_property": ["Our DFT code, r²SCAN+U single point with Bader charges (10 atoms, 7×7×7 k-mesh, spin-polarised): 57 s on 4 vCPUs (AMD EPYC)."]}}